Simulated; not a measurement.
{"formula": "VHTeSe", "space_group": "R3m", "property": "spin–orbit splittings at the band edges", "method": {"name": "r²SCAN with spin–orbit coupling", "program": "dft", "known_error": "In our tests on 11 semiconductors with no atom heavier than tellurium, r²SCAN's split-off energies were typically 5% under the measured ones (in Carrier and Wei, arXiv:cond-mat/0403409), while its gaps are usually too narrow, and its spin splittings have had only one test against measurement (Sakano et al., arXiv:1205.3005)."}, "notes": ["The bands, and so the gap, were made self-consistent with spin–orbit coupling, with no atom moved.", "Coordinates of k are in the reciprocal axes of the conventional cell.", "The remaining notes are on the crystal's structure and ground state.", "Without spin–orbit coupling, a narrow gap in r²SCAN+rVV10 of a compound of Sb, Te, Hg or Tl can be too wide as well as too narrow."], "structure": {"cell": {"a": 3.349, "c": 20.853}, "sites": [["V", "3a", 0, 0, 0], ["H", "3a", 0, 0, 0.3373], ["Te", "3a", 0, 0, 0.7584], ["Se", "3a", 0, 0, 0.589]], "relaxed_in": "r²SCAN+rVV10", "starting_structure": "a calculated one from the Alexandria database"}, "values": {"r²SCAN_gap_without_the_coupling_eV": 0.83, "r²SCAN_gap_with_the_coupling_eV": 0.78, "valence_top_at": "near k = (0.01, 0.06, 1.42)", "conduction_bottom_at": "near k = (0.2, 0.2, 0)", "valence_spin_splitting_meV": 36, "conduction_spin_splitting_meV": 29}, "ground_state": {"method": "r²SCAN+rVV10", "program": "dft", "energy_above_hull_meV_per_atom": 113, "magnetic_order": "none"}, "notes_on_the_results": {"notes": ["Without the coupling, neither edge is a threefold level that lies clear of the other bands, so no split-off energy is given.", "Spins at the valence edge: the band's two branches lie 36 meV apart. The edge lies 0.140 Å⁻¹ from the zone-boundary point k = (0, 0, 1.5), where time reversal makes them meet, and 34 meV higher than the band there. The mean of the two branches is higher at the edge too, and without the coupling the edge already lies 0.14 Å⁻¹ from that point. So it has been moved by something besides the splitting, and no linear coefficient describes it. Close to that point the band's branches part by 2αk, with α of 0.21 eV Å across [0 0 1] and next to nothing along it, which doesn't count as the edge's.", "Spins at the conduction edge: the band's two branches lie 29 meV apart. The edge is a valley away from the k-points at which time reversal makes them meet, so it has no linear coefficient."]}, "run_times": {"this_property": ["r²SCAN single point, 2 runs (4 atoms): 5 s (196 k-points) and 10 s (722 k-points) on 4 vCPUs.", "r²SCAN single point with band energies, 3 runs (4 atoms, 432 k-points): from 8 s (bands at 23 k-points) to 10 s (bands at 34 k-points) on 4 vCPUs, summing to 27 s.", "r²SCAN+SOC single point with band energies (4 atoms, 256 k-points, with a search for the band edges over many further k-points): 22 s on 4 vCPUs (Intel Xeon).", "Together these used 4.3 vCPU-minutes."]}}